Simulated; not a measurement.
{"formula": "Pd8AuGa2", "space_group": "C2/m", "property": "Bader charges", "method": {"name": "r²SCAN, with Bader's analysis of the density", "program": "our DFT code", "known_error": "In our tests on over 100 crystals, our DFT code's and VASP's mean charges of an element differed by 0.01 e in the median, and by about 0.3 e at most, in perchlorates, where our DFT code's match a calculation with all the electrons."}, "notes": ["Sites are numbered by element in the order of the structure's list, and are given only where an element's atoms differ by 0.05 e or more.", "A Bader charge is not an oxidation state: in a salt it's usually smaller, and in an alloy it also counts how the atoms share the space.", "Our own script averages the atoms' charges, and gives any maximum of the density on a bond between two like atoms of a non-metal or metalloid to those atoms.", "Electrons between the atoms, as in an electride, count as an atom's unless the density has a maximum there.", "The values leave out spin–orbit coupling."], "values": {"mean_charges_e": {"Pd": -0.16, "Au": -0.2, "Ga": 0.73}, "charges_of_unlike_sites_e": {"Pd1": -0.19, "Pd2": -0.15, "Pd3": -0.2, "Pd4": -0.09}, "mean_basin_volumes_Å3": {"Pd": 15.6, "Au": 17.9, "Ga": 11.2}}, "structure": {"cell": {"a": 13.778, "b": 4.024, "c": 6.343, "beta": 110.12}, "sites": [["Pd", "4i", 0.1044, 0, 0.4706], ["Pd", "4i", 0.1794, 0, 0.9261], ["Pd", "4i", 0.3449, 0, 0.7769], ["Pd", "4i", 0.4576, 0, 0.2721], ["Au", "2a", 0, 0, 0], ["Ga", "4i", 0.2832, 0, 0.3388]], "relaxed_in": "r²SCAN", "starting_structure": "a calculated one from the Alexandria database"}, "ground_state": {"method": "r²SCAN", "program": "our DFT code", "energy_above_hull_meV_per_atom": 8, "magnetic_order": "none"}, "run_times": {"this_property": ["Our DFT code, r²SCAN single point with Bader charges (11 atoms, 576 k-points): 18 s on 16 vCPUs (AMD EPYC)."]}}